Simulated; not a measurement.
{"material": "amorphous SiO₂/largely crystalline HfO₂ with an oxide layer of 50% Ca and 50% Pr", "family": "dipole layers between amorphous silica and largely crystalline hafnia", "design": {"dopant": "Pr", "codopant": "Ca", "share": 50}, "added_cations_1e14_per_cm2": {"Ca": 3.63, "Pr": 3.63}, "method": "Learned potentials made this structure. NEP89 quenched the two films, and PET-MAD relaxed them, and then, with every mass set to 25 u, melted the middle of the stack at 5000 K, held it at 3200 K for 4.5 ps, cooled it to 1400 K in 9 ps and then to 100 K, and relaxed it. r²SCAN in our DFT code at 500 eV (PAW, Γ point, dipole correction) then relaxed it for up to 12 steps, towards 0.12 eV/Å. Atoms tagged 0 stayed where the potentials put them, and those tagged 2 moved as one body. The undoped stacks' and crystalline oxides' values were calculated beforehand in our DFT code, with the same PAW files. A threshold shift is the vacuum step of a blank, which is the same stack with a layer of HfO₂, less this stack's. The learned potential is poor for open 4f shells, so it melted La in place of Pr, and only the DFT relaxation tells the two apart. There Pr is trivalent, with its 4f electrons held in the core, so their levels are left out of the gap.", "check_against_measurements": "This method missed its check: for six elements, differences between mean shifts were 0.32 V off, where 0.25 was allowed and predicting no change gives 0.44. That supports a large change's direction, and not its size. The other quantities are unchecked. No measured shift was compared for Ca. No measured shift was compared for Pr.", "limits": "There is no silicon channel, gate metal or fixed charge, and the layer was put at the interface by hand. The potentials have no explicit long-range electrostatics. PET-MAD's energies favour large dipoles more than r²SCAN's do, so it probably exaggerates differences between layers. The slab's free faces can set its gap. The melt's height is fixed by an assumed volume for each oxide, which the added thickness mostly repeats.", "note": "This is one small glass. Its step scatters from glass to glass by 0.6 to 1.2 V, depending on the layer, so only the mean of many is a prediction. A state's shares are as our DFT code divides it among the atoms, and another division would give other shares.", "caution": "Some of these results are doubtful; see the notes after them.", "zero_of_the_shifts": "The blank only adds HfO₂ to HfO₂, which should shift nothing, yet its vacuum step lies 0.26 ± 0.05 V from that of the stack with no layer, for an unknown cause. So the zero of these shifts is unsure by about that much, and those from the blank were mostly more negative than the measured ones.", "threshold_shift_of_all_cells_V": {"mean": -0.807, "standard_error": 0.086, "cells": 125, "mean_from_the_stack_with_no_layer": -0.549}, "r2SCAN": {"vacuum_step_hafnia_less_silica_eV": -0.551, "slab_gap_eV": 4.441, "highest_filled_state_shares": {"O": 0.95, "Si": 0.0, "Hf": 0.05, "Ca": 0.0, "Pr": 0.0}, "lowest_empty_state_shares": {"O": 0.54, "Si": 0.04, "Hf": 0.24, "Ca": 0.06, "Pr": 0.12}, "threshold_shift_V": -1.071, "largest_force_left_eV_per_angstrom": 0.074, "dopants": {"Ca": {"effective_coordination_number": 5.43, "oxygen_bond_angstrom": 2.326, "share_of_its_oxygens_on_Si": 0.45, "share_of_its_oxygens_on_Hf": 0.6}, "Pr": {"effective_coordination_number": 5.8, "oxygen_bond_angstrom": 2.445, "share_of_its_oxygens_on_Si": 0.38, "share_of_its_oxygens_on_Hf": 0.71}}, "Si_O_Si_bridges": 42, "oxygens_on_one_Si": 12, "O_O_bonds": 0}, "structure_from_the_learned_potentials": {"cell_angstrom": [10.5, 10.5, 29.0], "elements": "O Si O Si O O O Si Si Si Si O O O O O O O Si O O O O O O O O Si Si O O O Si Si Si Si O O O O O Si O Si Si O O Si O O O Si Si Si O O Si O O O O O O O O O O Si Si O O Si O O O O Hf O Hf O Hf O O O O O O O Hf O O O O Hf O Hf Hf Hf Hf Hf O O O O O O O O Hf Hf O O O O O O O O Hf Hf O O Hf O Hf O O Hf O Hf O Hf O O Hf O Hf O Hf Hf O Hf O O O O O Ca O O Pr Pr Ca O Ca Ca O Pr O O O Pr", "tags": "111000110111011110001100110111010010110011110001111000000001000001000001122112111111121221121221221122221211112111222112122222222112112122121122111111111111111111", "positions_angstrom": [[5.945, 6.705, 11.559], [3.126, 1.405, 12.325], [6.3, 2.544, 9.883], [8.991, 2.382, 6.493], [5.299, 9.043, 7.392], [9.316, 6.219, 5.407], [0.669, 2.733, 15.504], [8.641, 1.742, 11.856], [4.609, 7.704, 7.975], [0.771, 5.645, 10.349], [5.914, 2.677, 11.448], [1.722, 9.542, 9.511], [9.418, 9.768, 7.755], [0.658, 5.557, 11.949], [7.375, 5.245, 10.091], [1.544, 7.048, 10.022], [4.231, 5.168, 9.872], [3.86, 3.095, 8.281], [1.38, 1.75, 6.852], [6.755, 5.609, 5.4], [1.992, 2.311, 12.994], [4.532, 7.709, 9.602], [10.026, 8.776, 5.406], [5.055, 3.831, 6.141], [8.187, 5.601, 12.726], [8.61, 1.376, 10.259], [8.08, 2.36, 7.847], [4.476, 6.571, 10.772], [9.35, 8.914, 16.182], [0.383, 9.154, 15.622], [10.437, 7.407, 7.605], [6.985, 1.71, 12.217], [5.292, 5.45, 6.073], [2.692, 6.386, 6.424], [2.434, 0.467, 9.396], [8.342, 5.941, 9.033], [6.102, 4.159, 12.053], [9.842, 5.583, 9.621], [0.071, 2.704, 6.766], [8.96, 0.892, 5.789], [1.828, 4.41, 9.861], [8.926, 4.26, 13.456], [8.548, 10.261, 15.717], [1.079, 8.518, 10.593], [9.948, 10.167, 6.256], [8.339, 5.241, 7.592], [8.464, 3.611, 5.574], [7.438, 1.619, 9.129], [9.188, 3.265, 12.154], [1.123, 8.715, 12.185], [4.398, 2.33, 11.85], [4.161, 2.634, 6.758], [5.199, 0.071, 7.907], [8.218, 5.172, 5.973], [0.951, 0.298, 6.254], [2.693, 2.35, 6.087], [10.4, 7.28, 5.974], [2.547, 5.174, 7.517], [3.906, 0.121, 8.886], [10.014, 8.638, 10.137], [8.208, 7.57, 8.874], [5.4, 6.366, 7.44], [3.919, 6.022, 5.39], [6.625, 0.3, 8.615], [1.715, 1.569, 8.416], [2.49, 0.964, 10.913], [4.995, 1.237, 6.781], [9.597, 8.398, 8.605], [3.162, 4.442, 8.845], [3.12, 7.67, 7.318], [1.366, 6.71, 5.572], [6.965, 5.467, 11.638], [5.456, 5.742, 15.314], [1.718, 9.712, 23.606], [1.72, 6.215, 23.61], [7.211, 1.746, 16.639], [6.492, 2.524, 18.337], [1.717, 2.712, 23.606], [4.127, 0.283, 15.37], [0.306, 4.291, 17.583], [3.987, 0.698, 19.419], [2.648, 2.182, 19.075], [10.46, 2.737, 19.969], [0.29, 6.196, 20.005], [3.076, 9.467, 18.627], [4.124, 4.465, 21.597], [3.394, 8.874, 15.542], [9.373, 4.47, 21.595], [2.869, 7.963, 23.182], [5.954, 10.046, 15.456], [10.362, 9.733, 19.94], [9.377, 7.962, 21.597], [3.492, 6.54, 12.027], [2.866, 0.963, 23.179], [6.644, 0.965, 21.793], [1.325, 4.73, 15.66], [0.283, 9.713, 22.077], [5.534, 6.214, 22.081], [4.568, 8.022, 19.264], [9.71, 7.823, 19.325], [9.37, 0.969, 21.594], [1.398, 4.465, 21.792], [9.41, 9.717, 23.545], [9.408, 2.717, 23.546], [5.256, 6.238, 19.898], [9.411, 6.214, 23.552], [2.83, 3.91, 16.893], [10.314, 1.272, 17.681], [2.183, 8.214, 17.035], [9.721, 4.589, 19.33], [6.648, 4.466, 21.791], [10.172, 4.934, 14.324], [8.192, 3.526, 18.542], [2.988, 4.687, 14.456], [4.12, 0.964, 21.596], [6.971, 6.214, 23.609], [4.161, 9.715, 23.554], [5.95, 8.351, 17.799], [6.954, 10.203, 17.216], [8.115, 0.965, 23.178], [5.113, 0.85, 17.757], [4.161, 6.212, 23.55], [8.12, 7.964, 23.18], [1.403, 7.964, 21.79], [2.866, 4.462, 23.18], [6.967, 2.716, 23.607], [6.651, 7.963, 21.792], [5.53, 2.716, 22.08], [6.969, 9.713, 23.607], [9.508, 0.968, 19.479], [3.318, 6.878, 18.042], [5.531, 9.713, 22.081], [8.639, 8.878, 17.722], [7.616, 0.749, 18.978], [0.281, 2.715, 22.077], [1.604, 6.724, 15.478], [8.118, 4.465, 23.18], [1.395, 0.964, 21.79], [1.529, 2.235, 17.432], [0.283, 6.215, 22.081], [5.229, 2.569, 19.916], [4.532, 4.001, 15.668], [4.126, 7.97, 21.599], [4.157, 2.714, 23.549], [8.794, 7.533, 15.491], [8.046, 3.461, 14.522], [9.292, 0.766, 12.928], [3.85, 6.995, 14.251], [2.432, 0.894, 16.303], [5.484, 4.117, 17.529], [0.734, 0.734, 14.297], [10.492, 7.262, 13.675], [2.609, 4.384, 12.244], [8.511, 6.232, 18.775], [9.095, 2.932, 16.463], [7.16, 1.259, 14.469], [5.323, 9.757, 20.031], [3.709, 4.576, 19.226], [0.477, 7.808, 17.894], [4.91, 2.206, 14.944], [3.469, 0.252, 13.409], [6.991, 6.488, 16.963]]}, "structure_after_r2SCAN": {"cell_angstrom": [10.5, 10.5, 29.0], "elements": "O Si O Si O O O Si Si Si Si O O O O O O O Si O O O O O O O O Si Si O O O Si Si Si Si O O O O O Si O Si Si O O Si O O O Si Si Si O O Si O O O O O O O O O O Si Si O O Si O O O O Hf O Hf O Hf O O O O O O O Hf O O O O Hf O Hf Hf Hf Hf Hf O O O O O O O O Hf Hf O O O O O O O O Hf Hf O O Hf O Hf O O Hf O Hf O Hf O O Hf O Hf O Hf Hf O Hf O O O O O Ca O O Pr Pr Ca O Ca Ca O Pr O O O Pr", "tags": "111000110111011110001100110111010010110011110001111000000001000001000001122112111111121221121221221122221211112111222112122222222112112122121122111111111111111111", "positions_angstrom": [[5.906, 6.666, 11.566], [3.122, 1.318, 12.285], [6.315, 2.548, 9.832], [8.991, 2.382, 6.493], [5.299, 9.043, 7.392], [9.316, 6.219, 5.407], [0.594, 2.457, 15.289], [8.644, 1.666, 11.784], [4.609, 7.704, 7.975], [0.766, 5.62, 10.324], [5.908, 2.616, 11.393], [1.716, 9.504, 9.478], [9.418, 9.768, 7.755], [0.672, 5.461, 11.91], [7.341, 5.25, 10.058], [1.51, 7.037, 10.019], [4.239, 5.159, 9.847], [3.86, 3.095, 8.281], [1.38, 1.75, 6.852], [6.755, 5.609, 5.4], [1.996, 2.238, 12.932], [4.532, 7.705, 9.599], [10.026, 8.776, 5.406], [5.055, 3.831, 6.141], [8.147, 5.513, 12.678], [8.635, 1.301, 10.193], [8.08, 2.36, 7.847], [4.455, 6.555, 10.756], [9.27, 8.607, 16.008], [0.272, 8.889, 15.384], [10.437, 7.407, 7.605], [6.984, 1.627, 12.11], [5.292, 5.45, 6.073], [2.692, 6.386, 6.424], [2.418, 0.437, 9.371], [8.342, 5.941, 9.033], [6.046, 4.105, 11.99], [9.83, 5.568, 9.615], [0.071, 2.704, 6.766], [8.96, 0.892, 5.789], [1.814, 4.392, 9.816], [8.838, 4.126, 13.365], [8.41, 9.898, 15.516], [1.062, 8.512, 10.592], [9.948, 10.167, 6.256], [8.339, 5.241, 7.592], [8.464, 3.611, 5.574], [7.449, 1.604, 9.111], [9.148, 3.201, 12.032], [1.075, 8.718, 12.184], [4.408, 2.213, 11.785], [4.161, 2.634, 6.758], [5.199, 0.071, 7.907], [8.218, 5.172, 5.973], [0.951, 0.298, 6.254], [2.693, 2.35, 6.087], [10.4, 7.28, 5.974], [2.547, 5.174, 7.517], [3.906, 0.121, 8.886], [10.002, 8.648, 10.133], [8.208, 7.57, 8.874], [5.4, 6.366, 7.44], [3.919, 6.022, 5.39], [6.625, 0.3, 8.615], [1.715, 1.569, 8.416], [2.451, 0.93, 10.875], [4.995, 1.237, 6.781], [9.597, 8.398, 8.605], [3.162, 4.442, 8.845], [3.12, 7.67, 7.318], [1.366, 6.71, 5.572], [6.916, 5.418, 11.606], [5.416, 5.46, 15.094], [1.598, 9.344, 23.315], [1.599, 5.846, 23.319], [7.114, 1.41, 16.376], [6.412, 2.186, 18.05], [1.596, 2.343, 23.315], [4.072, 0.059, 15.31], [0.231, 3.949, 17.37], [3.875, 0.36, 19.158], [2.56, 1.859, 18.844], [10.362, 2.353, 19.672], [0.195, 5.841, 19.716], [2.949, 9.139, 18.408], [4.003, 4.096, 21.306], [3.273, 8.658, 15.38], [9.252, 4.101, 21.304], [2.748, 7.594, 22.891], [5.851, 9.712, 15.196], [10.252, 9.375, 19.66], [9.256, 7.593, 21.306], [3.43, 6.488, 11.964], [2.745, 0.594, 22.888], [6.523, 0.596, 21.502], [1.269, 4.432, 15.471], [0.162, 9.344, 21.786], [5.413, 5.845, 21.79], [4.473, 7.659, 18.996], [9.6, 7.456, 19.073], [9.249, 0.6, 21.303], [1.278, 4.096, 21.501], [9.289, 9.348, 23.254], [9.287, 2.348, 23.255], [5.176, 5.895, 19.625], [9.29, 5.845, 23.261], [2.766, 3.589, 16.683], [10.184, 0.91, 17.406], [2.081, 7.936, 16.846], [9.61, 4.227, 19.087], [6.527, 4.097, 21.5], [10.102, 4.73, 14.218], [8.096, 3.168, 18.279], [2.949, 4.496, 14.292], [3.999, 0.595, 21.305], [6.85, 5.845, 23.318], [4.04, 9.346, 23.263], [5.838, 7.987, 17.511], [6.832, 9.833, 16.973], [7.994, 0.596, 22.887], [4.955, 0.496, 17.424], [4.04, 5.843, 23.259], [7.999, 7.595, 22.89], [1.282, 7.595, 21.499], [2.745, 4.093, 22.889], [6.846, 2.347, 23.316], [6.53, 7.594, 21.501], [5.409, 2.347, 21.789], [6.848, 9.344, 23.316], [9.376, 0.593, 19.194], [3.192, 6.54, 17.8], [5.41, 9.344, 21.79], [8.513, 8.548, 17.522], [7.473, 0.403, 18.71], [0.16, 2.346, 21.786], [1.544, 6.456, 15.298], [7.997, 4.096, 22.889], [1.274, 0.595, 21.499], [1.376, 1.947, 17.25], [0.162, 5.846, 21.79], [5.132, 2.196, 19.622], [4.468, 3.741, 15.448], [4.005, 7.601, 21.308], [4.036, 2.345, 23.258], [8.739, 7.214, 15.314], [7.918, 3.302, 14.37], [9.278, 0.685, 12.857], [3.824, 6.803, 14.168], [2.284, 0.601, 16.13], [5.416, 3.816, 17.297], [0.815, 0.429, 14.076], [10.487, 7.055, 13.61], [2.612, 4.256, 12.115], [8.417, 5.863, 18.524], [9.009, 2.599, 16.203], [7.103, 0.89, 14.251], [5.222, 9.408, 19.733], [3.671, 4.212, 18.932], [0.325, 7.517, 17.601], [4.844, 1.945, 14.756], [3.358, 0.1, 13.319], [6.971, 6.17, 16.682]]}, "notes_on_the_results": {"known_limit": "Where our DFT code holds a lanthanide's 4f shell in the core, it uses pslibrary's PAW files with an added f projector. That projector was set by agreement with VASP, so a repeat in VASP isn't wholly independent. "}, "run_times": ["melt and quench of 2 cells with the learned potential PET-MAD, 64 runs (162 atoms): 2,072 to 5,404 s each on 4 vCPUs (AMD EPYC, Intel Xeon).", "r²SCAN relaxation in our DFT code, 126 runs (162 atoms): 146 to 1,388 s each on 16 vCPUs (AMD EPYC, Intel Xeon).", "HSE06 single point in our DFT code, 4 runs (162 atoms): 453 to 1,267 s each on 16 vCPUs (AMD EPYC, Intel Xeon)."]}